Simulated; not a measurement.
{"formula": "C26H24N2O4", "space_group": "P-1", "property": "relaxed structure and formation energy", "method": {"name": "r²SCAN+rVV10", "program": "dft", "known_error": "On molecular and organic crystals with hydrogen in our tests, none with a Hubbard U, it put 14 formation energies 0.1 eV per atom below their measured enthalpies, and made volumes 5% too small, on average. Its competing phases and elements may have used any of our builds. Put on one zero, their energies agreed within 0.13 meV per atom in nine of ten, but about one magnetic run in fifty ended in another state."}, "notes": ["The hull is built from a list of measured and predicted phases of these elements, in the same method. Most of those were relaxed by a learned potential and then loosely by DFT, which in a few left the potential's cell as it was.", "The formation energy leaves out zero-point energy, which matters with so much hydrogen.", "The cohesive energy is relative to free atoms, and not to free molecules.", "An organic compound can lie far above the hull and still keep, since its bonds change only over high barriers.", "The groups are judged by their atoms' distances, and leave out bonds to metals.", "A label such as C1 counts that element's sites, in the structure's order.", "The formation energy is relative to graphite, H₂ molecules, O₂ molecules and N₂ molecules.", "Our list of phases has no other structure of this formula, so none was compared.", "In a crystal of molecules, the gap in r²SCAN+rVV10 was typically 35 to 45% narrower than by G₀W₀ in our tests."], "structure": {"cell": {"a": 6.322, "b": 6.774, "c": 12.26, "alpha": 77.47, "beta": 81.33, "gamma": 80.06}, "sites": [["C", "2i", 0.0335, 0.0805, 0.3364], ["C", "2i", 0.0385, 0.2373, 0.3919], ["C", "2i", 0.1517, 0.6713, 0.5545], ["C", "2i", 0.1634, 0.9837, 0.667], ["C", "2i", 0.1708, 0.146, 0.7304], ["C", "2i", 0.1952, 0.5742, 0.8802], ["C", "2i", 0.1963, 0.7315, 0.9354], ["C", "2i", 0.347, 0.7375, 0.556], ["C", "2i", 0.3529, 0.8926, 0.6126], ["C", "2i", 0.3897, 0.972, 0.998], ["C", "2i", 0.3907, 0.8013, 0.9377], ["C", "2i", 0.4234, 0.2945, 0.117], ["C", "2i", 0.4373, 0.4532, 0.1693], ["H", "2i", 0.0482, 0.5153, 0.8758], ["H", "2i", 0.0477, 0.7999, 0.9777], ["H", "2i", 0.1476, 0.5496, 0.5106], ["H", "2i", 0.1804, 0.0055, 0.2958], ["H", "2i", 0.1911, 0.288, 0.3942], ["H", "2i", 0.2671, 0.2482, 0.119], ["H", "2i", 0.2868, 0.106, 0.9563], ["H", "2i", 0.2939, 0.534, 0.2099], ["H", "2i", 0.3069, 0.9294, 0.0832], ["H", "2i", 0.3606, 0.3192, 0.7651], ["H", "2i", 0.4939, 0.6703, 0.5116], ["H", "2i", 0.5037, 0.9455, 0.615], ["O", "2i", 0.013, 0.2157, 0.7894], ["O", "2i", 0.3624, 0.2044, 0.7183], ["N", "2i", 0.3754, 0.4823, 0.8291]], "relaxed_in": "r²SCAN+rVV10", "before_relaxation": {"source": "a measured one from the Crystallography Open Database", "space_group": "P-1", "cell": {"a": 6.436, "b": 6.896, "c": 12.412, "alpha": 79.04, "beta": 80.95, "gamma": 80.14}, "sites": [["C", "2i", 0.0319, 0.0776, 0.3355], ["C", "2i", 0.0369, 0.2327, 0.392], ["C", "2i", 0.1501, 0.6764, 0.5543], ["C", "2i", 0.1624, 0.9838, 0.6679], ["C", "2i", 0.1688, 0.1474, 0.7318], ["C", "2i", 0.2002, 0.5765, 0.8809], ["C", "2i", 0.2017, 0.7321, 0.9359], ["C", "2i", 0.3418, 0.7399, 0.5562], ["C", "2i", 0.3487, 0.8934, 0.6135], ["C", "2i", 0.3917, 0.9715, 0.9988], ["C", "2i", 0.3928, 0.8004, 0.9381], ["C", "2i", 0.4248, 0.296, 0.1165], ["C", "2i", 0.4387, 0.4532, 0.1689], ["H", "2i", 0.0681, 0.5336, 0.8796], ["H", "2i", 0.0728, 0.7928, 0.9723], ["H", "2i", 0.1461, 0.5703, 0.5162], ["H", "2i", 0.1597, 0.0142, 0.2995], ["H", "2i", 0.1683, 0.2764, 0.3939], ["H", "2i", 0.291, 0.2544, 0.1179], ["H", "2i", 0.3011, 0.0901, 0.9637], ["H", "2i", 0.312, 0.5184, 0.205], ["H", "2i", 0.3251, 0.9356, 0.076], ["H", "2i", 0.3569, 0.3017, 0.7596], ["H", "2i", 0.4689, 0.6788, 0.5184], ["H", "2i", 0.4805, 0.9362, 0.6153], ["O", "2i", 0.0139, 0.2174, 0.7898], ["O", "2i", 0.3582, 0.2027, 0.719], ["N", "2i", 0.3769, 0.4829, 0.8291]]}}, "values": {"formation_energy_eV_per_atom": -0.175, "energy_above_hull_meV_per_atom": 166, "cohesive_energy_eV_per_atom": 5.13, "band_gap_eV": 3.84, "gap_is_direct": false, "least_direct_gap_eV": 3.9, "density_g_per_cm3": 1.42, "volume_Å3_per_atom": 8.95, "magnetic_order": "none", "covalent_groups_of_non_metals_per_formula_unit": {"C7H6O2": 2, "C12H12N2": 1}, "dimensions_of_bonding": 0, "is_polar": false, "nearest_neighbours_Å": {"H–O": 1.06, "C–H": 1.08, "C–O": 1.23, "C–N": 1.33, "C–C": 1.38}, "neighbours": {"C1, C2, C3, C7, C8, C9 and C12": "1 H at 1.08 Å and 2 C at 1.38 to 1.40 Å (C–C–C 120°)", "C4 and C11": "3 C at 1.39 to 1.50 Å", "C5": "2 O at 1.23 and 1.32 Å (124° apart) and 1 C at 1.49 Å", "C6 and C13": "1 H at 1.09 Å, 1 N at 1.33 to 1.34 Å and 1 C at 1.38 to 1.39 Å (N–C–C 122°)", "C10": "2 H at 1.10 Å (106° apart) and 2 C at 1.50 and 1.52 Å (C–C–C 115°)", "H1, H2, H3, H4, H5, H6, H7, H8, H9, H11 and H12": "1 C at 1.08 to 1.10 Å", "H10": "1 O at 1.06 Å, facing 1 N at 1.51 Å (O–H···N 176°)", "O1": "1 C at 1.23 Å", "O2": "1 H at 1.06 Å and 1 C at 1.32 Å", "N": "2 C at 1.33 and 1.34 Å (119° apart)"}, "lowest_mixture_of_other_formulas": [{"formula": "C", "share_of_atoms": 0.42}, {"formula": "NH3·H2O", "space_group": "Pbca", "share_of_atoms": 0.25, "formation_energy_eV_per_atom": -0.675}, {"formula": "CH4", "space_group": "I-43m", "share_of_atoms": 0.223, "formation_energy_eV_per_atom": -0.258, "structure_is_from": "the Materials Project"}, {"formula": "H2O", "space_group": "R-3", "share_of_atoms": 0.107, "formation_energy_eV_per_atom": -1.067, "structure_is_from": "the Materials Project"}], "energy_above_that_mixture_meV_per_atom": 166}, "measured": ["Measured at 100 K: a = 6.436 Å, b = 6.896 Å, c = 12.412 Å, α = 79.04°, β = 80.95° and γ = 80.14° (Weyna et al., Crystal Growth & Design, 2009; COD 4509149). The relaxed volume is 5.1% smaller. In the measured cell, the relaxed fractional coordinates put every atom but H within 0.05 Å of its measured place, and every H within 0.21 Å. A measured place of H is often rough, above all where it was found with X-rays, which hardly see H and put it too near the atom that it is bonded to."], "notes_on_the_results": {"notes": ["DFT reaches this structure both by itself and after a learned potential has taken the relaxation's first steps. No distortion of lower symmetry was looked for, except any that an order of spins or orbitals brings, so the crystal may be unstable against one.", "Its volume ends 5% smaller than in the measured structure from which it began. The calculation leaves out thermal and zero-point expansion.", "The strongest bonds, judged by their lengths, form separate C₁₂H₁₂N₂ and C₇H₆O₂ groups, and the shortest contact between those is H–N at 1.51 Å. Between atoms other than H it is O–N at 2.57 Å.", "No moments survive from a start with parallel spins.", "The band gap is indirect, from the zone-boundary point k = (0.5, 0, 0.5) to Γ. The least direct gap lies at Γ. Here k is in the reciprocal axes of the conventional cell."]}, "run_times": {"relaxation_and_ground_state": ["The learned potential PET-MAD, first guess at the structure, which DFT may not use (56 atoms): 44 s on 4 vCPUs (AMD EPYC).", "r²SCAN+rVV10 single point, 2 runs (56 atoms, 24 k-points, spin-polarised): 8 to 28 s each on 16 vCPUs.", "r²SCAN+rVV10 relaxation, 4 runs (56 atoms): from 18 s (24 k-points, 2 steps) to 58 s (24 k-points, 13 steps) on 16 vCPUs (Intel Xeon), summing to 2.2 min.", "r²SCAN+rVV10 single point with band energies, 2 runs (56 atoms, 24 k-points): 12 s (bands at 37 k-points) and 47 s (bands at 110 k-points) on 16 vCPUs (Intel Xeon).", "Together these used 63 vCPU-minutes."]}}